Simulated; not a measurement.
{"formula": "Hf2Rh5Ge", "space_group": "Pbam", "property": "electric field gradients and quadrupole couplings", "method": {"name": "r²SCAN", "program": "dft", "known_error": "In our tests on 74 crystals, 83 quadrupole couplings of various elements lay typically 10% from the measured ones, and within 25% four times in five, though small ones can be far off."}, "notes": ["The gradients are for atoms at rest. Vzz is the tensor's principal value of largest size. A coupling is the size of eQVzz/h, for the isotope's tabulated quadrupole moment Q (Stone, IAEA, INDC(NDS)-0833, 2021). A site's number counts its element's sites in the structure's order.", "Spin–orbit coupling is left out, which can move the gradients at and beside Hf. In our tests it moved some heavy elements' by next to nothing, and Bi's in Bi₂Se₃ by over half."], "caution": "Some of these results are doubtful; see the notes after them.", "structure": {"cell": {"a": 5.524, "b": 10.843, "c": 4.028}, "sites": [["Hf", "4g", 0.1818, 0.1403, 0], ["Rh", "2b", 0, 0, 0.5], ["Rh", "4g", 0.1895, 0.3927, 0], ["Rh", "4h", 0.0642, 0.7442, 0.5], ["Ge", "2d", 0, 0.5, 0.5]], "relaxed_in": "r²SCAN", "starting_structure": "a calculated one from the Alexandria database"}, "values": {"sites": {"Hf": {"Vzz_1e21_V_per_m2": -5.47, "asymmetry": 0.33, "isotope": "177Hf", "quadrupole_coupling_size_MHz": 445, "highest_NQR_line_MHz": 94.4}, "Rh1": {"Vzz_1e21_V_per_m2": -5.9, "asymmetry": 0.59}, "Rh2": {"Vzz_1e21_V_per_m2": -3.4, "asymmetry": 0.7}, "Rh3": {"Vzz_1e21_V_per_m2": -5.77, "asymmetry": 0.51}, "Ge": {"Vzz_1e21_V_per_m2": 6.2, "asymmetry": 0.55, "Vzz_axis": "at 77° to its shortest bond (to Rh)", "isotope": "73Ge", "quadrupole_coupling_size_MHz": 29.4, "highest_NQR_line_MHz": 4.78}}}, "ground_state": {"method": "r²SCAN", "program": "dft", "energy_above_hull_meV_per_atom": 0, "magnetic_order": "none"}, "notes_on_the_results": {"notes": ["By Löwdin's projections, Ge's p orbital along the axis of Vzz holds 0.95 electrons, and the two across it 1.00 each on average. These counts move charge from anions to cations, so they compare only between sites with like neighbours, and to about 0.03 electron. In our tests an imbalance of under 0.2 electron followed the gradient poorly.", "At Hf, Rh1, Rh2 and Rh3, a coarser mesh of k-points may change the gradient by up to a quarter, or by 0.04 × 10²¹ V/m² where it is small."]}, "run_times": {"this_property": ["r²SCAN single point with electric field gradients, 2 runs (16 atoms): 21 s (378 k-points) and 42 s (800 k-points) on 16 vCPUs (AMD EPYC).", "r²SCAN single point (16 atoms, 378 k-points): 32 s on 16 vCPUs (AMD EPYC).", "Together these used 25 vCPU-minutes."]}}